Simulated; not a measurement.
{"formula": "SrMgAg", "space_group": "Pnma", "property": "optical response and colour of a metal", "method": {"name": "r²SCAN", "program": "dft", "known_error": "In our tests on 21 metals, its reflectance near 633 nm missed the measured one by 4 percentage points in the median, but by 19 to 28 in copper, TiN and AuAl₂, and in an earlier test by 38 in VN."}, "notes": ["The spectrum is that of independent particles, without local fields or spin–orbit coupling. The free electrons' damping isn't calculated, but taken as 0.1 eV. The transitions between bands are smeared by 0.1 eV, and their lifetimes, which would smooth peaks and dips, are left out.", "A reflectance is a flat surface's at normal incidence, and the colour is that of its mirror reflection in daylight. They and ε are means over polarisations. The film is free-standing and has that mean ε, and the sunlight is AM1.5G. The sphere is far smaller than the wavelength, and a value for a range is a mean over photon energy.", "r²SCAN puts the filled d bands of Ag too high, so any transitions from them begin too low, in a true metal by some tenths of an eV.", "The lowest plasmon is taken as the first energy at which ε₁ rises through zero with an ε₂ under 2, or under 5 if that zero is sharp. The strongest peak of energy loss can lie far higher. Over 8 eV ε₁ often grazes zero, so the plasmon can be many eV wide, and another zero could have counted. Its energy hasn't been tested against measurement."], "values": {"unscreened_plasma_energy_of_free_electrons_eV": 3.96, "least_unscreened_plasma_energy_over_polarisations_eV": 3.38, "polarisation_of_plasmon_and_onset": "along b", "lowest_plasmon_eV": 8.88, "interband_onset_eV": null, "reflectance_percent": {"450 nm": 72, "550 nm": 74, "633 nm": 74, "650 nm": 75}, "permittivity_at_633_nm": {"ε1": -14, "ε2": 11}, "interband_ε2": {"0.5 eV": 83, "0.75 eV": 56, "1 eV": 31, "1.25 eV": 26, "1.5 eV": 23, "2 eV": 10, "3 eV": 3.1, "5 eV": 2.1}, "plasmonic_quality_−ε1/ε2_at_633_nm": 1.3, "colour_CIELAB": {"L*": 89, "a*": -1, "b*": 1, "C*": 1}, "sunlight_absorbed_by_an_opaque_piece_percent": 26, "daylight_through_a_10_nm_film_percent": 39, "width_of_hyperbolic_range_eV": 0.0, "absorption_of_a_small_sphere_in_water_um2_per_um3": {"400 to 700 nm": 33, "700 to 1350 nm": 4.2}, "mean_interband_ε2_from_800_to_2500_nm": 40}, "structure": {"cell": {"a": 7.833, "b": 4.688, "c": 9.098}, "sites": [["Sr", "4c", 0.0355, 0.25, 0.1779], ["Mg", "4c", 0.1341, 0.25, 0.5582], ["Ag", "4c", 0.2739, 0.25, 0.8765]], "relaxed_in": "r²SCAN", "starting_structure": "a calculated one from the Open Quantum Materials Database"}, "ground_state": {"method": "r²SCAN", "program": "dft", "energy_above_hull_meV_per_atom": 0, "magnetic_order": "none"}, "notes_on_the_results": {"notes": ["The free electrons' plasma energy is 3.96 eV (3.8 along a, 4.6 along b and 3.4 along c). The plasmon is given for light polarised along b, where the crystal conducts best. That polarisation's ε₁ first rises through zero at 4.92 eV, but with an ε₂ of 2.3 that is too damped to count as a plasmon. With such a loss a zero counts only if its width is under a fifth of its energy, and this one's width is 2.67 eV. The lowest zero that is sharp, or has little loss, is the plasmon at 8.88 eV. By axis, the lowest plasmons are: 5.03 eV along a, none under 8 eV (a zero at 4.92 eV is too damped) along b and none under 8 eV (a zero at 5.08 eV is too damped) along c.", "Up to 8 eV, the mean ε₂ of the transitions between bands has a local peak of 3.0 at 5.9 eV. For light polarised along b, the ε₂ of the transitions between bands is already over 1 at 0.3 eV, the lowest energy that is looked at, so no onset is given. A clear window, in which it stays under 1 just above the plasmon, is looked for only where the plasmon lies under 5 eV.", "Between 0.5 and 5 eV, a small sphere of it in water absorbs with its most prominent peak at 3.77 eV, where its cross-section for each volume is 162 μm² per μm³ and ε is −3.0 + 2.1i for the polarisation that absorbs most. The sphere's plasmon needs ε₁ near −3.5 and a small ε₂.", "From 5.15 eV to 5.83 eV, ε₁ is negative for one polarisation and positive for another, and that is the widest of several such stretches. But to count as hyperbolic it has to be larger in size than ε₂ in both, and no such range is 0.05 eV wide. Within that stretch it comes nearest at 5.44 eV, where ε is −0.04 + 2.2i along a, −0.26 + 2.9i along b and 0.16 + 2.5i along c."]}, "run_times": {"this_property": ["r²SCAN single point with independent-particle optics (12 atoms, 200 k-points, 100-point k-mesh for the optics, 191 bands, k·p interpolation between the k-points): 2.5 min on 4 vCPUs (AMD EPYC)."]}}